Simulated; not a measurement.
{"what": "The least recoil energy that knocks H off a surface, as in sputtering and in the ion step of plasma atomic layer etching", "surface": "Si(111), with one H on each top Si atom, then modified (added H: 12 in the cell, or 10.4 per nm²)", "kick": "It's given to the H atom, along the outward normal.", "series": "Other records change the material, its ending, the modifier, its coverage, the kicked atoms or the angle.", "method": "Born–Oppenheimer molecular dynamics in plane-wave PAW DFT, with r²SCAN in VASP, a cutoff of 400 eV and no dipole correction. It has a shifted 2×2 mesh, Gaussian smearing of 0.08 eV, whose free energy it follows, and the PAW files H and Si.", "search": "The kicked atoms are given one common velocity, and the rest start still, at 0 K. Velocity Verlet moves them on VASP's forces, with no thermostat and a time step that keeps each move under about 0.1 Å. As bonds stretch, the electrons are solved again from spin-polarised starts, and a lower state is taken. A trial near the threshold then goes back to about where that state became the lower. The energy that it still gains is added to the outward motion of the kicked atoms and their ligands. A trial ends once the leading atom has turned back, or has come clear, with whatever it carries, by 2.5 Å more than the covalent radii's sum and at least 4 Å, or by 0.8 Å less once it's over the whole slab and pulled by under 0.2 eV/Å. One that does neither in 1.6 ps or 700 steps, or that nears the slab's next image, counts as not leaving. One that is clear counts as leaving if it has energy to spare. That is its kinetic energy along the normal, less the binding that remains and the numerical drift of the total energy, of which a hot molecule, or one with atoms that weren't kicked, is charged only its rise's share. The binding comes from the slab and the fragment calculated apart, each neutral and as it stands. Kicks are tried until one that takes it off and one that doesn't lie within 6%. That assumes that a stronger kick never does less, which can fail where the atom runs into others or can take them with it. Where that seemed likely, a weaker kick was tried too.", "limits": "This is one site and one direction, and counts only the first flight. What leaves is taken to be neutral, and the electrons stay in their lowest state that was found. Their total spin is free to change, which a real flight may be too quick for, and would then cost more. There are no vibrations, which would spread the threshold, and no spin–orbit coupling, which would lower it for a heavy open-shell atom. It isn't the ion energy at which sputtering begins, since an ion passes on only part of its energy, and that has to be turned outwards.", "check_against_measurements": "Three thresholds in r²SCAN were checked against electron-beam damage. A threshold's largest part is the energy to free an atom, which was checked by 24 elements' cohesive energies, without zero-point or spin–orbit terms. In r²SCAN those are a mean of 0.36 eV (6%) off, and the differences between elements 0.51 eV (25%), of which 94% have the right sign. The three thresholds meet the marks that were set beforehand, but those differences miss theirs, of 20%, so a comparison between elemental solids is rough. Its bonds to other elements weren't checked.", "slab": "H₃₀Si₅₄, over 115 Å². The slab was cut from the bulk crystal, with 3 bilayers and an H-capped back. The lowest bilayer and its H are held. The modified layer is the lowest, in r²SCAN+rVV10 in our DFT code, of those that learned potentials proposed after 13,971 trial structures. A plasma leaves a layer that is less ordered, and often thicker. Its lattice is r²SCAN+rVV10's, from our DFT code. Its free atoms were relaxed in r²SCAN in VASP, to a largest force of 0.04 eV/Å.", "threshold_in_r²SCAN": {"eV": 3.71, "between_eV": [3.61, 3.809], "found": "as the middle of those two kicks, to within 2.7%", "the_H_leaves_just_above_it_as": "H", "ratio_to_the_frozen_removal_energy": 1.01}, "the_kicked_atoms": {"about": "In r²SCAN, before the kick. Bonds are judged by distance, up to 1.25 times the covalent radii's sum, but none is counted between a compound's cations, and only one for an H on a non-metal. Bader's charges scatter by about 0.1 e between like atoms, and divide a bond between the host's own atoms unreliably.", "kicked_mass_Da": 1.0, "depth_of_the_H_under_the_highest_atom_Å": 0.0, "bonds_to_the_rest_Å": {"H–Si": [1.49]}, "Bader_charges_e": {"the_kicked_H": -0.62, "mean_of_the_atoms_that_hold_it": {"Si": 1.36}}, "the_slab's_gap_on_these_k_points_eV": 1.73}, "frozen_removal_energy": {"about": "The energy to take the kicked atoms far away with every atom frozen, theirs and the slab's, as single points on the r²SCAN structure. The slab and the free atoms are each neutral, and each the lowest that a few starting spins led to. The other methods start from r²SCAN's electronic states, and only rVV10 has long-range dispersion. Nothing relaxes, so it's more than a desorption energy.", "eV": {"r²SCAN": 3.66, "r²SCAN+rVV10": 3.67, "PBEsol": 3.68, "RPBE": 3.52, "HSE06": 3.65}, "the_methods": "agree that it costs energy", "spread_eV": 0.16, "spread_%_of_r²SCAN's": 4.3, "moments_in_r²SCAN_μB": {"free H": 1, "the slab that is left": 1.0}}, "trials_in_r²SCAN": [{"kick_eV": 3.61, "outcome": "the H turned back", "after_fs": 42, "steps_calculated": 34, "highest_rise_Å": 2.21, "gained_by_changes_of_spin_state_eV": 0.01, "drift_of_the_total_energy_%_of_the_kick": 0.3}, {"kick_eV": 3.809, "outcome": "H leaves", "after_fs": 20, "steps_calculated": 27, "highest_rise_Å": 2.36, "kinetic_energy_along_the_normal_eV": 0.18, "binding_that_remains_eV": 0.09, "spare_eV": 0.08, "gained_by_changes_of_spin_state_eV": 0.01, "drift_of_the_total_energy_%_of_the_kick": 0.3}, {"kick_eV": 5.421, "outcome": "H leaves", "after_fs": 10, "steps_calculated": 26, "highest_rise_Å": 2.31, "kinetic_energy_along_the_normal_eV": 1.83, "binding_that_remains_eV": 0.08, "spare_eV": 1.73, "gained_by_changes_of_spin_state_eV": 0.01, "drift_of_the_total_energy_%_of_the_kick": 0.2}], "the_slowest_flight_that_left": {"about": "In r²SCAN, after the kick of 3.809 eV. The rise, the kinetic energy and the pull are along the normal, for the centre of mass of the kicked atoms with any ligands that hung on them, less any that have broken away. Their moment is that within the PAW spheres, which hold only part of it.", "columns": ["fs", "rise_Å", "kinetic_energy_eV", "the_cell's_potential_energy_eV", "pull_back_eV_per_Å", "moment_μB"], "rows": [[2.11, 0.53, 2.64, 1.18, 3.06, 0.0], [4.92, 1.05, 1.17, 2.63, 2.43, 0.0], [9.26, 1.57, 0.51, 3.27, 0.76, 0.32], [14.45, 2.01, 0.27, 3.49, 0.36, 0.36]], "hardest_pull_eV_per_Å": 3.06, "at_a_rise_of_Å": 0.53, "as_H_comes_clear": {"angle_from_the_normal_deg": 7, "kinetic_energy_of_its_sideways_motion_eV": 0.0, "kinetic_energy_of_the_slab_eV": 0.06, "largest_move_of_an_atom_of_the_slab_Å": 0.22}}, "least_energy_of_a_particle_that_could_give_the_kick": {"about": "By the kinematics of one elastic head-on collision, from the r²SCAN threshold. They hold only for one direct hit from behind the atom, as by an electron that has crossed a thin foil, and aren't thresholds for a plasma's ions.", "an_ion_eV": {"He": 5.77, "Ne": 20.5, "Ar": 38.6, "Kr": 79.0, "Xe": 123.0}, "an_electron_keV": 1.7}, "tests_of_the_method": {"The frozen removal energy in r²SCAN on a Γ-centred 3×3 mesh": {"eV": 3.66, "difference_eV": 0.0, "difference_%": 0.0}}, "structure": {"about": "In Å, with atoms counted from 0.", "cell": [[11.531, 0.0, 0.0], [-5.766, 9.986, 0.0], [0.0, 0.0, 27.5]], "symbols": ["Si", "Si", "Si", "Si", "Si", "Si", "Si", "Si", "Si", "Si", "Si", "Si", "Si", "Si", "Si", "Si", "Si", "Si", "H", "H", "H", "H", "H", "H", "H", "H", "H", "Si", "Si", "Si", "Si", "Si", "Si", "Si", "Si", "Si", "Si", "Si", "Si", "H", "H", "H", "H", "H", "H", "H", "Si", "Si", "Si", "Si", "Si", "Si", "Si", "Si", "Si", "Si", "Si", "Si", "H", "H", "H", "H", "H", "H", "H", "Si", "Si", "Si", "Si", "Si", "Si", "Si", "Si", "Si", "Si", "Si", "Si", "H", "H", "H", "H", "H", "H", "H"], "positions": [[1.922, 7.767, 3.496], [5.766, 1.11, 3.496], [3.844, 4.438, 3.496], [5.766, 7.767, 3.496], [9.609, 1.11, 3.496], [7.687, 4.438, 3.496], [-1.922, 7.767, 3.496], [1.922, 1.11, 3.496], [0.0, 4.438, 3.496], [0.0, 6.658, 4.28], [3.844, 0.0, 4.28], [1.922, 3.329, 4.28], [3.844, 6.658, 4.28], [7.687, 0.0, 4.28], [5.766, 3.329, 4.28], [-3.844, 6.658, 4.28], [0.0, 0.0, 4.28], [-1.922, 3.329, 4.28], [1.922, 7.767, 2.0], [5.766, 1.11, 2.0], [3.844, 4.438, 2.0], [5.766, 7.767, 2.0], [9.609, 1.11, 2.0], [7.687, 4.438, 2.0], [-1.922, 7.767, 2.0], [1.922, 1.11, 2.0], [0.0, 4.438, 2.0], [3.849, 6.664, 6.639], [-3.847, 6.658, 6.637], [0.009, 6.665, 6.608], [1.919, 5.549, 7.395], [5.765, 5.551, 7.447], [-1.907, 5.559, 7.373], [5.688, 5.507, 9.81], [-4.449, 4.095, 13.105], [1.844, 5.506, 9.734], [3.741, 4.383, 10.513], [7.448, 4.305, 10.799], [-2.649, 2.915, 14.012], [8.735, 5.046, 10.69], [-1.865, 5.583, 8.86], [-1.397, 3.638, 13.66], [0.605, 4.792, 10.165], [-5.715, 3.365, 13.383], [3.737, 4.379, 12.005], [-2.748, 2.858, 15.496], [7.692, 0.006, 6.639], [-0.003, 0.001, 6.636], [3.853, 0.008, 6.608], [5.763, -1.108, 7.395], [9.609, -1.107, 7.447], [1.937, -1.098, 7.373], [9.531, -1.15, 9.81], [-0.608, -2.564, 13.105], [5.688, -1.151, 9.734], [7.585, -2.275, 10.513], [11.291, -2.353, 10.799], [1.193, -3.742, 14.013], [12.578, -1.611, 10.691], [1.978, -1.075, 8.86], [2.445, -3.017, 13.661], [4.449, -1.865, 10.165], [-1.873, -3.297, 13.381], [7.581, -2.278, 12.005], [1.094, -3.8, 15.496], [5.771, 3.335, 6.64], [-1.925, 3.33, 6.637], [1.931, 3.337, 6.608], [3.841, 2.22, 7.394], [7.687, 2.222, 7.447], [0.015, 2.23, 7.373], [7.609, 2.179, 9.81], [-2.53, 0.766, 13.106], [3.766, 2.178, 9.734], [5.663, 1.054, 10.513], [9.369, 0.975, 10.799], [-0.734, -0.417, 14.017], [10.656, 1.717, 10.691], [0.057, 2.254, 8.86], [0.52, 0.308, 13.675], [2.527, 1.463, 10.164], [-3.798, 0.038, 13.381], [-0.842, -0.479, 15.5], [5.658, 1.051, 12.005]], "held_atoms": [0, 1, 2, 3, 4, 5, 6, 7, 8, 9, 10, 11, 12, 13, 14, 15, 16, 17, 18, 19, 20, 21, 22, 23, 24, 25, 26], "kicked_atoms": [45], "direction_of_the_kick": [0, 0, 1], "moves_of_over_0.2_Å_by_the_end_of_the_trial_at_3.809_eV": {"H 41": [0.02, 0.01, 0.22], "H 45": [0.11, 0.07, 2.35]}}, "run_times": ["r²SCAN relaxation in VASP (84 atoms): 262 s on 32 vCPUs (AMD EPYC).", "single point in VASP (r²SCAN), 6 runs (83 to 84 atoms): 54 to 294 s each on 32 vCPUs (AMD EPYC, Intel Xeon).", "single points of a free atom or molecule in VASP, in several spin states (r²SCAN) (1 atoms): 19 s on 16 vCPUs (Intel Xeon).", "a leg of a r²SCAN trajectory in VASP, 3 runs (84 atoms): 1,415 to 2,747 s each on 32 vCPUs (AMD EPYC, Intel Xeon).", "single points in VASP (r²SCAN, r²SCAN+rVV10, PBEsol, RPBE), 2 runs (83 to 84 atoms): 275 to 326 s each on 32 vCPUs (AMD EPYC).", "single points of a free atom or molecule in VASP, in several spin states (r²SCAN, r²SCAN+rVV10, PBEsol, RPBE) (1 atoms): 44 s on 16 vCPUs (Intel Xeon).", "r²SCAN single point in VASP, with Bader's charges by critic2 (84 atoms): 119 s on 32 vCPUs (AMD EPYC).", "single points in VASP (r²SCAN, HSE06), 2 runs (83 to 84 atoms): 786 to 1,175 s each on 32 vCPUs (AMD EPYC).", "single points of a free atom or molecule in VASP, in several spin states (r²SCAN, HSE06) (1 atoms): 64 s on 16 vCPUs (AMD EPYC)."]}